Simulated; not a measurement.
{"formula": "InP", "space_group": "P6_3mc", "property": "piezoelectric response", "method": {"name": "r²SCAN+rVV10, from the Berry phases and stresses of strained cells, the Born charges and the vibrations at Γ, at 0 K, with the response to a field in r²SCAN", "program": "dft", "known_error": "In our tests of r²SCAN on three crystals like wurtzite, d₃₃ was 2 to 20% from the measured one, and a soft crystal's coefficients, or those whose electrons' and atoms' parts largely cancel, can be much further off."}, "notes": ["The coefficients are the independent ones of one domain, in Voigt's notation, with x along a and y in the plane of a and b. e is for a held strain, and d for a free crystal.", "The remaining notes are on the crystal's structure and ground state.", "The gap in r²SCAN+rVV10 is typically 20 to 30% too narrow, by our tests."], "caution": "Some of these results are doubtful; see the notes after them.", "structure": {"cell": {"a": 4.154, "c": 6.821}, "sites": [["In", "2b", "1/3", "2/3", 0], ["P", "2b", "1/3", "2/3", 0.3744]], "relaxed_in": "r²SCAN+rVV10", "starting_structure": "a calculated one from the Open Quantum Materials Database"}, "values": {"largest_longitudinal_e_C_per_m2": 0.08, "largest_longitudinal_d_pC_per_N": 1.1, "largest_shear_d_pC_per_N": 2.5, "size_of_hydrostatic_d_pC_per_N": 0.6, "largest_longitudinal_g_mV_m_per_N": 10.6, "largest_thickness_coupling_k2_percent": 0.1, "largest_shear_thickness_coupling_k2_percent": 0.2, "largest_clamped_film_e31f_C_per_m2": 0.12, "largest_harvesting_figure_GPa": 0.1, "e_C_per_m2": {"e15": -0.07, "e31": -0.1, "e33": 0.07}, "d_pC_per_N": {"d15": -2.5, "d31": -0.8, "d33": 1.0}, "elastic_constants_GPa": {"C11": 119, "C12": 52.2, "C13": 38.8, "C33": 139, "C44": 27.6}}, "ground_state": {"method": "r²SCAN+rVV10", "program": "dft", "energy_above_hull_meV_per_atom": 0, "magnetic_order": "none"}, "notes_on_the_results": {"notes": ["The longitudinal e is largest in size along any direction 60° from c, at −0.08 C/m². Of that, +0.36 comes from the electrons with the atoms held, and −0.44 from the atoms' shifts, to which the vibration at 302 cm⁻¹ (79% P and 21% In, by kinetic energy) gives −0.37.", "A plate's most nearly longitudinal thickness vibration has a coupling k² of up to 0.1%, with the plate's normal along any direction 59° from c. Along it, the static permittivity with the cell held is 12.0, and the stiffness against stretching is 110 GPa. A shear thickness vibration's k² is up to 0.2%, with the normal along any direction normal to c.", "In a film that its substrate holds in the plane, the transverse coefficient e₃₁,f, which is the charge on its faces for a stretch in the plane, is up to 0.12 C/m² in size, with the film's normal along c. The harvesting figure e₃₁,f²/ε is up to 0.1 GPa, with the normal along c, where the film's relative permittivity is 12.5.", "In size, the largest longitudinal d is 1.1 pC/N, along any direction 59° from c. The largest voltage coefficient g of a plate with electrodes on its faces, which is d over the free crystal's permittivity, both along its normal, is 10.6 mV m/N, along any direction 60° from c. The largest shear coefficient of any cut is 2.5 pC/N in size, with the field along any direction normal to c, and the shear in a plane that contains the field. The hydrostatic coefficient, which is the polarisation that an equal pressure on all sides gives, is 0.6 pC/N in size. For a field along the polar axis, in whichever sense gives the larger result, the least of the three principal strain coefficients is −0.8 pC/N. That is no further from zero than its error of 0.8 pC/N, so its sign isn't settled.", "The electrons' and the atoms' parts largely cancel, so e and the figures that follow from it are rough."]}, "run_times": {"this_property": ["r²SCAN+rVV10 finite-difference Γ-point phonons with their ground state (4 atoms, 320 k-points): 39 s on 16 vCPUs (AMD EPYC).", "r²SCAN DFPT permittivity and Born charges with their ground state (4 atoms, 320 k-points, 2,560-point k-mesh for the field's response in a reduced basis): 1.7 min on 4 vCPUs (AMD EPYC).", "r²SCAN+rVV10 single point with Berry-phase polarisation, 5 runs (4 atoms, 320 k-points): 8 to 23 s each on 4 vCPUs (AMD EPYC), summing to 72 s.", "Together these used 22 vCPU-minutes."]}}